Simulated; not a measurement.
{"formula": "NaTlNpCl6", "space_group": "P-31c", "property": "effective masses", "method": {"name": "r²SCAN+rVV10 without spin–orbit coupling or phonons, as the bare bands' conductivity masses, averaged over each edge's carriers at 300 K", "program": "The DFT code and BoltzTraP2 26.3.1"}, "notes": ["A carrier's mass is the harmonic mean over directions.", "The distance to the next band is the least at one k-point, among the states within 0.1 eV of the edge.", "A density-of-states mass is that of one band with both spins which would hold as many carriers.", "The moments are held in their order, which a real crystal may have lost at 300 K. Another order, even of nearly the same energy, can halve or double a heavy mass.", "In reality an actinide's 5f bands are much changed by spin–orbit coupling and by correlation, which are left out, so the figures for any edge that is made of them are only a rough guide.", "Coordinates of k are in the reciprocal axes of the conventional cell.", "The remaining notes are on the crystal's structure and ground state.", "A partly filled 5f shell has several states in r²SCAN, and a calculation can end in one that is up to 0.1 eV per atom above the lowest, with another gap and another ranking of the magnetic orders.", "The ground state's moments on neptunium are the spins alone, without the orbital moments that spin–orbit coupling brings. The real moments on neptunium, and their order, may be quite different, or they may vanish.", "r²SCAN puts the filled 5f levels of neptunium too high and the empty ones too low, so the real gap may be much wider than r²SCAN's, as it was by 1.5 to 2 eV in our tests of three dioxides.", "With spin–orbit coupling a gap in r²SCAN+rVV10 is usually too narrow, so it needn't be nearer the real one than the gap without.", "r²SCAN+rVV10 can choose the wrong magnetic order, or give one to a crystal that really has none."], "caution": "Some of these results are doubtful; see the notes after them.", "structure": {"cell": {"a": 7.057, "c": 12.997}, "sites": [["Na", "2c", "1/3", "2/3", 0.25], ["Tl", "2b", 0, 0, 0], ["Np", "2d", "2/3", "1/3", 0.25], ["Cl", "12i", 0.0172, 0.3784, 0.6345]], "relaxed_in": "r²SCAN+rVV10", "starting_structure": "a calculated one from the Alexandria database"}, "values": {"electron_mass_mₑ": 29, "electron_masses_by_direction_mₑ": {"in the ab plane": 24, "along c": 45}, "electron_density_of_states_mass_mₑ": 17, "effective_density_of_conduction_states_at_300_K_per_cm3": 1.7e+21, "conduction_bottom_at": "near k = (0.33, 0.33, 0.42)", "distance_to_the_next_conduction_band_of_its_spin_eV": 0.0, "distance_to_the_conduction_bottom_of_the_other_spin_eV": 0.5, "hole_mass_mₑ": 11, "hole_masses_by_direction_mₑ": {"in the ab plane": 16, "along c": 7.2}, "hole_density_of_states_mass_mₑ": 8.4, "effective_density_of_valence_states_at_300_K_per_cm3": 6.1e+20, "valence_top_at": "Γ", "distance_to_the_next_valence_band_of_its_spin_eV": 0.0, "distance_to_the_valence_top_of_the_other_spin_eV": 0.24}, "ground_state": {"method": "r²SCAN+rVV10", "program": "dft", "energy_above_hull_meV_per_atom": 19, "magnetic_order": "ferromagnetic", "kind_of_order_is_decided_in_this_method": false}, "notes_on_the_results": {"notes": ["Two bands of one spin meet at the conduction bottom, to within 5 meV.", "HSE06 puts the valence top in the other spin, so the holes' masses may differ from these.", "The gap of these bands, 1.76 eV, is well under HSE06's, 2.96, so their edges may be other states than the real ones, or have other shapes.", "The remaining notes are on the crystal's structure and ground state.", "The magnetic order is undecided, since the lowest states are too close to rank with confidence. The spins lie 7.1 Å or more apart and hardly couple, so they would be paramagnetic at all but the lowest temperatures.", "The gap depends on the order: in r²SCAN+rVV10 and on the same k-points, another state, with opposed spins and no net moment, has a gap that is 0.07 eV wider."], "on_the_method": {"known_error": "We have no test on magnets or on bands as narrow as its electrons' and holes', whose masses depend strongly on the functional, and whose real carriers often hop as small polarons."}}, "run_times": {"this_property": ["r²SCAN+rVV10 single point with band energies, 6 runs (18 atoms, 75 k-points, spin-polarised): from 32 s (bands at 1 k-point) to 3.2 min (bands at 320 k-points) on 16 vCPUs (Intel Xeon), summing to 10 min.", "BoltzTraP2, band interpolation and Boltzmann transport (18 atoms, 16 bands, 129 irreducible k-points): 4 s on 4 vCPUs (AMD EPYC).", "Together these used 2.8 vCPU-hours."]}}